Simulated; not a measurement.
{"formula": "Nd3Ni13B2", "space_group": "P6/mmm", "property": "sound speeds, the Debye temperature, and rough estimates of the thermal conductivity", "method": {"name": "Christoffel's equation for sound, starting from the crystal as relaxed in r²SCAN+D3", "program": "dft", "run_in": "r²SCAN+D3", "by_quantity": ["Debye temperature, longitudinal speed of sound, transverse speed of sound: r²SCAN+D3, from the elastic constants"], "in_general": "The elastic constants, from strained cells in the ground state's own method, give the speeds and the Debye temperature. Cahill's model gives the conductivity of a glass, and Slack's formula a rough one for the crystal, with no scattering calculated and the anharmonicity guessed from Poisson's ratio. In our test on 51 measured crystals, with r²SCAN's elastic constants, Slack's was typically off by a factor of 2.6, either way. The ground state's own program gives the stresses. Our own scripts fit the elastic constants to them, and apply the published formulas.", "caveats": ["Our PAW files hold the 4f electrons of Nd in the core, as those of a trivalent ion, so its 4f moments and levels are left out unless a method treats that shell by name."]}, "structure": {"cell": {"a": 4.967, "c": 10.78}, "sites": [["Nd", "1a", 0, 0, 0], ["Nd", "2e", 0, 0, 0.3275], ["Ni", "3g", 0.5, 0, 0.5], ["Ni", "4h", "1/3", "2/3", 0.3196], ["Ni", "6i", 0.5, 0, 0.1334], ["B", "2c", "1/3", "2/3", 0]], "relaxed_in": "r²SCAN+D3", "starting_structure": "a measured one from the Crystallography Open Database"}, "values": {"longitudinal_sound_speed_of_a_polycrystal_in_km/s": 5.56, "shear_sound_speed_of_a_polycrystal_in_km/s": 2.99, "Debye_mean_of_the_sound_speeds_in_km/s": 3.34, "highest_sound_speed_in_any_direction_in_km/s": 5.88, "lowest_sound_speed_in_any_direction_in_km/s": 2.92, "acoustic_impedance_of_a_polycrystal_in_MRayl": 48.8, "Debye_temperature_from_the_elastic_constants_in_K": 425, "least_lattice_thermal_conductivity_at_300_K_by_Cahill's_model_in_W/(m_K)": 1.03, "lattice_thermal_conductivity_at_300_K_by_Slack's_formula_in_W/(m_K)": null}, "notes_on_the_results": {"notes": ["Sound, from the elastic constants by the DFT code's r²SCAN+D3: in a polycrystal 5.56 km/s lengthwise and 2.99 in shear, from a bulk modulus of 167 GPa, a shear modulus of 78.6 GPa and a density of 8.78 g/cm³. Its acoustic impedance is 48.8 MRayl.", "The three waves' speeds in km/s are 5.51, 2.97 and 2.92 along a; 5.88, 2.92 and 2.92 along c. Over all directions they range from 2.92 to 5.88.", "Debye temperature: 425 K, from a mean speed of 3.34 km/s, which is over the single crystal's directions and weights the slowest waves most.", "Cahill's model gives 1.03 W/(m K) at 300 K for the conductivity that its lattice would have as a glass, which is roughly the least that it could have.", "In r²SCAN+D3 it is a metal, whose electrons carry and scatter heat, so Slack's estimate is left out."]}, "run_times": {"this_calculation": ["r²SCAN+D3 relaxation in a fixed cell for the elastic constants, 3 runs (36 atoms, 507 k-points, spin-polarised): from 7.6 min (4 steps) to 11 min (5 steps) on 16 vCPUs (Intel Xeon), summing to 29 min.", "r²SCAN+D3 relaxation in a fixed cell for the elastic constants, 2 runs (36 atoms, 507 k-points, spin-polarised): 12 min (5 steps) and 14 min (6 steps) on 32 vCPUs (AMD EPYC).", "Together these used 21 vCPU-hours."]}}